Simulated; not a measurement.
{"formula": "LuPt", "space_group": "Pnma", "property": "plasma frequency and Fermi velocity", "method": {"name": "r²SCAN", "program": "The DFT code and BoltzTraP2 26.3.1", "known_error": "In our tests on 28 metals, its plasma frequencies missed the measured ones by 13% in the median and were mostly too high, most of all in the magnets Fe and FeSn, at 1.7 and 2.6 times the measured."}, "notes": ["BoltzTraP2 interpolated the bands from 520 irreducible k-points. The sums over the Fermi surface are at 300 K, without spin–orbit coupling. The plasma frequency is Drude's, unscreened. All electrons are taken to have one mean free path λ, which isn't calculated. Correlations that make electrons heavier are left out."], "values": {"plasma_frequency_eV": 4.17, "rms_fermi_velocity_1e5_m_per_s": 5.11, "resistivity_times_mean_free_path_1e-16_ohm_m2": 15.6, "lowest_plasma_frequency_eV": 3.46, "highest_plasma_frequency_eV": 4.8, "resistivity_times_mean_free_path_along_best_axis_1e-16_ohm_m2": 12.3, "resistivity_times_mean_free_path_along_worst_axis_1e-16_ohm_m2": 22.4}, "structure": {"cell": {"a": 6.85, "b": 4.416, "c": 5.474}, "sites": [["Lu", "4c", 0.1814, 0.25, 0.1413], ["Pt", "4c", 0.0434, 0.25, 0.6565]], "relaxed_in": "r²SCAN", "starting_structure": "a calculated one from the Materials Project"}, "ground_state": {"method": "r²SCAN", "program": "dft", "energy_above_hull_meV_per_atom": 0, "magnetic_order": "none"}, "notes_on_the_results": {"notes": ["The plasma frequency is 4.80 eV along b, 4.14 along a and 3.46 along c, with a root mean square of 4.17. On their own k-mesh, these sums have 0.53 states per eV and atom at the Fermi level.", "The resistivity times λ is 12.3 × 10⁻¹⁶ Ω m² along b, 15.2 along a and 22.4 along c, with a harmonic mean of 15.6."]}, "run_times": {"this_property": ["r²SCAN single point with band energies (8 atoms, 240 k-points, bands at 84 k-points): 20 s on 4 vCPUs (AMD EPYC).", "r²SCAN single point with band energies, 4 runs (8 atoms, 240 k-points): from 12 s (bands at 216 k-points) to 21 s (bands at 320 k-points) on 16 vCPUs (AMD EPYC), summing to 68 s.", "BoltzTraP2, band interpolation and Boltzmann transport, 3 runs (8 atoms, 4 bands): from 3 s (216 irreducible k-points) to 4 s (520 irreducible k-points) on 4 vCPUs (AMD EPYC), summing to 11 s.", "Together these used 20 vCPU-minutes."]}}